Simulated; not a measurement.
{"formula": "SrCaZn", "space_group": "P4/mmm", "property": "relaxed structure and formation energy", "method": {"name": "r²SCAN", "program": "dft", "known_error": "On alloys and other crystals with few anions or none in our tests, it missed measured formation enthalpies by 0.05 eV per atom and volumes by 1.5% on average. Its competing phases and elements may have used any of our builds. Put on one zero, their energies agreed within 0.13 meV per atom in nine of ten, but about one magnetic run in fifty ended in another state."}, "notes": ["A learned potential took the relaxation's first steps, and DFT finished it. No distortion of lower symmetry was looked for, except any that an order of spins or orbitals brings, so the crystal may be unstable against one.", "The hull is built from a list of measured and predicted phases of these elements, in the same method. Most of those were relaxed by a learned potential and then loosely by DFT, which in a few left the potential's cell as it was.", "The states at the Fermi level are averaged over about 0.1 eV.", "A label such as Zn1 counts that element's sites, in the structure's order.", "The formation energy is relative to fcc Sr (ferromagnetic in r²SCAN, unlike the real metal; the moments lower that metal by about 8 meV per Sr atom), fcc Ca and hcp Zn."], "values": {"formation_energy_eV_per_atom": -0.137, "energy_above_hull_meV_per_atom": 31, "cohesive_energy_eV_per_atom": 1.92, "band_gap_eV": 0.0, "states_at_fermi_level_per_eV_per_atom": 0.76, "unenhanced_sommerfeld_coefficient_mJ_per_K2_per_mol_of_atoms": 1.79, "density_g_per_cm3": 3.17, "volume_Å3_per_atom": 33.7, "magnetic_order": "none", "dimensions_of_bonding": 3, "is_polar": false, "nearest_neighbours_Å": {"Ca–Zn": 3.22, "Sr–Zn": 3.31}, "neighbours": {"Sr": "4 Zn at 3.31 Å, 5 Sr (1 at 3.80 and 4 at 3.84 Å) and 4 Ca at 4.22 Å", "Ca": "4 Zn at 3.22 Å, 5 Ca (1 at 3.47 and 4 at 3.84 Å) and 4 Sr at 4.22 Å", "Zn1": "8 Ca at 3.22 Å [cube]", "Zn2": "8 Sr at 3.31 Å [cube]"}, "shortest_distances_of_other_pairs_Å": {"Zn–Zn": 3.84}, "lowest_mixture_of_other_formulas": [{"formula": "CaZn", "space_group": "Pnma", "share_of_atoms": 0.667, "formation_energy_eV_per_atom": -0.252, "structure_is_by_analogy": true}, {"formula": "Sr", "share_of_atoms": 0.333}], "energy_above_that_mixture_meV_per_atom": 31}, "structure": {"cell": {"a": 3.835, "c": 13.748}, "sites": [["Sr", "2g", 0, 0, 0.3617], ["Ca", "2h", 0.5, 0.5, 0.1262], ["Zn", "1a", 0, 0, 0], ["Zn", "1d", 0.5, 0.5, 0.5]], "relaxed_in": "r²SCAN", "before_relaxation": {"source": "a calculated one from the Open Quantum Materials Database", "space_group": "P4/mmm", "cell": {"a": 3.84, "c": 13.481}, "sites": [["Sr", "2g", 0, 0, 0.3585], ["Ca", "2h", 0.5, 0.5, 0.1291], ["Zn", "1a", 0, 0, 0], ["Zn", "1d", 0.5, 0.5, 0.5]]}}, "notes_on_the_results": {"notes": ["Another structure of this formula, one from OQMD in space group P4/nmm, lies 4 meV per atom below the crystal, which counts as a tie, and has nearly the same volume.", "No lower state came from starting with parallel spins. The first, coarse run had moments, which died in the relaxation."]}, "run_times": {"relaxation_and_ground_state": ["The learned potential PET-MAD, first guess at the structure, which DFT may not use (6 atoms): 20 s on 4 vCPUs (AMD EPYC).", "r²SCAN single point, 4 runs (6 atoms): from 7 s (243 k-points, light settings) to 14 s (243 k-points, spin-polarised, light settings) on 4 vCPUs (AMD EPYC), summing to 43 s.", "r²SCAN relaxation, 3 runs (6 atoms, 5 steps): from 8 s (486 k-points) to 14 s (196 k-points, spin-polarised) on 16 vCPUs (AMD EPYC), summing to 35 s.", "r²SCAN single point with band energies (6 atoms, 200 k-points, bands at 130 k-points): 19 s on 4 vCPUs (AMD EPYC).", "Together these used 15 vCPU-minutes."]}}